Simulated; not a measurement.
{"formula": "Rb2Ba(SeO3)2", "space_group": "R-3m", "property": "orbital make-up of the electronic states", "method": {"name": "r²SCAN+rVV10, with Löwdin's projections of the states", "program": "our DFT code", "known_error": "In our tests on 61 crystals, our DFT code and VASP agreed within 0.05 eV on a centre and 1 point on a share nine times in ten, but another choice of orbitals often changes a share by 10 to 60% of itself, and typically moves a centre by 0.1 eV, or by 0.3 for an early metal's d and 0.7 for a metal's p."}, "notes": ["Our DFT code projects the states on free atoms' orbitals, made orthogonal by Löwdin's method, and our own script averages over energy, so counts and shares are approximate.", "A shell's centre is the mean energy of the middle 80% of its filled states, over all its element's atoms, and its marks are the means around their 10% and 90% points. Its count includes its share of the bonds, so a formally empty shell has one too.", "What a shell has below the lowest energy that is counted, as in the 2s bands of N, O and F, is left out, so its count can be short.", "Energies are from the valence-band top, and states are counted down to −12 eV, or −17 for Rb 4p and Ba 5p. A shell may have gaps between its marks, so its centre is a mean and needn't be a level. Weight in a distant band can pull a mark far out, and the centre too.", "The shares of the highest filled and the lowest empty state are means over any states that are degenerate with them. Those within 0.3 eV can differ, since a flatter band nearby can outweigh that state.", "The empty d shell of Ba is projected on for the shares, and not for the counts.", "The d shell of Ba is wide enough to take in part of the neighbours' states, so its weight in the filled states can be too high.", "These states are calculated without spin–orbit coupling, which would split Ba 5p, Rb 4p and Se 4p.", "The remaining notes are on the crystal's structure and ground state.", "The gap in r²SCAN+rVV10 is typically 20 to 30% too narrow, by our tests."], "caution": "Some of these results are doubtful; see the notes after them.", "values": {"filled_shells": {"Rb 4p": {"electrons_per_atom": 6.0, "centre_eV": -9.64, "lower_mark_eV": -9.8, "upper_mark_eV": -9.5}, "Ba 5p": {"electrons_per_atom": 5.9, "centre_eV": -10.37, "lower_mark_eV": -11.4, "upper_mark_eV": -7.7}, "Se 4p": {"electrons_per_atom": 2.2, "centre_eV": -4.45, "lower_mark_eV": -6.3, "upper_mark_eV": -1.4}, "O 2p": {"electrons_per_atom": 5.1, "centre_eV": -2.13, "lower_mark_eV": -5.7, "upper_mark_eV": -0.6}}, "shares_within_0.3_eV_of_the_valence_band_top_percent": {"O 2p": 69, "Se 4p": 13, "Ba 5d": 3, "the rest": 16}, "shares_within_0.3_eV_of_the_conduction_band_bottom_percent": {"Se 4p": 19, "O 2p": 12, "Ba 5d": 3, "the rest": 67}, "shares_of_the_highest_filled_state_percent": {"O 2p": 71, "Se 4p": 14, "the rest": 15}, "shares_of_the_lowest_empty_state_percent": {"Se 4p": 24, "O 2p": 12, "Ba 5d": 4, "the rest": 60}}, "structure": {"cell": {"a": 6.393, "c": 24.996}, "sites": [["Rb", "6c", 0, 0, 0.2816], ["Ba", "3a", 0, 0, 0], ["Se", "6c", 0, 0, 0.4201], ["O", "18h", 0.1374, 0.8626, 0.61]], "relaxed_in": "r²SCAN+rVV10", "starting_structure": "a calculated one from the Alexandria database"}, "ground_state": {"method": "r²SCAN+rVV10", "program": "our DFT code", "energy_above_hull_meV_per_atom": 94, "magnetic_order": "none"}, "notes_on_the_results": {"notes": ["The highest energy at which Rb 4p holds most of the states is −9.49 eV, with no empty range between that and the next filled states. The highest energy at which Ba 5p holds most of the states is −10.44 eV, and the next band begins 0.10 eV above that.", "The rest of the states lies in shells that aren't named, such as most elements' outer s, or in no orbital, as between the atoms. At the conduction-band bottom it is so large that the named shells are a poor description. Most metals' empty p shells aren't projected on, so their neighbours' counts and shares take in part of that weight."]}, "run_times": {"this_property": ["Our DFT code, r²SCAN+rVV10 single point with density of states, 2 runs (11 atoms, 5×5×5 k-mesh, 10×10×10 k-mesh for the density of states): 23 to 31 s each on 16 vCPUs (Intel Xeon).", "Of these, the runs added for the analysis of the shells (methods run: r²SCAN+rVV10) used 6.1 vCPU-minutes.", "Of these, the runs added for the analysis of the band edges (methods run: r²SCAN+rVV10) used 8.3 vCPU-minutes.", "A calculation may also rest on runs that weren't added for it."]}}